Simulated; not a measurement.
{"formula": "CaMgPd2Ga2", "space_group": "P-3m1", "property": "optical response and colour of a metal", "method": {"name": "r²SCAN", "program": "dft", "known_error": "In our tests on 21 metals, its reflectance near 633 nm missed the measured one by 4 percentage points in the median, but by 19 to 28 in copper, TiN and AuAl₂, and in an earlier test by 38 in VN."}, "notes": ["The spectrum is that of independent particles, without local fields or spin–orbit coupling. The free electrons' damping isn't calculated, but taken as 0.1 eV. The transitions between bands are smeared by 0.1 eV, and their lifetimes, which would smooth peaks and dips, are left out.", "A reflectance is a flat surface's at normal incidence, and the colour is that of its mirror reflection in daylight. They and ε are means over polarisations. The film is free-standing and has that mean ε, and the sunlight is AM1.5G. The sphere is far smaller than the wavelength, and a value for a range is a mean over photon energy. The dip is the lowest clear local minimum from 390 to 750 nm, and its place is only rough.", "The lowest plasmon is taken as the first energy at which ε₁ rises through zero with an ε₂ under 2, or under 5 if that zero is sharp. The strongest peak of energy loss can lie far higher."], "structure": {"cell": {"a": 4.367, "c": 6.927}, "sites": [["Ca", "1a", 0, 0, 0], ["Mg", "1b", 0, 0, 0.5], ["Pd", "2d", "1/3", "2/3", 0.3198], ["Ga", "2d", "1/3", "2/3", 0.7086]], "relaxed_in": "r²SCAN", "starting_structure": "a calculated one from the Alexandria database"}, "values": {"unscreened_plasma_energy_of_free_electrons_eV": 6.03, "least_unscreened_plasma_energy_over_polarisations_eV": 4.13, "polarisation_of_plasmon_and_onset": "across c", "lowest_plasmon_eV": 2.81, "interband_onset_eV": null, "width_of_clear_window_above_plasmon_eV": 0.0, "reflectance_percent": {"450 nm": 42, "550 nm": 77, "633 nm": 79, "650 nm": 79}, "permittivity_at_633_nm": {"ε1": -11, "ε2": 11}, "dip_in_reflectance": {"wavelength_nm": 430, "reflectance_percent": 35}, "interband_ε2": {"0.5 eV": 38, "0.75 eV": 35, "1 eV": 29, "1.25 eV": 14, "1.5 eV": 13, "2 eV": 10, "3 eV": 5.7, "5 eV": 5.8}, "plasmonic_quality_−ε1/ε2_at_633_nm": 0.96, "colour_CIELAB": {"L*": 90, "a*": -8, "b*": 26, "C*": 27}, "sunlight_absorbed_by_an_opaque_piece_percent": 29, "daylight_through_a_10_nm_film_percent": 39, "width_of_hyperbolic_range_eV": 0.0, "absorption_of_a_small_sphere_in_water_um2_per_um3": {"400 to 700 nm": 33, "700 to 1350 nm": 3.3}, "mean_interband_ε2_from_800_to_2500_nm": 25}, "ground_state": {"method": "r²SCAN", "program": "dft", "energy_above_hull_meV_per_atom": 11, "magnetic_order": "none"}, "notes_on_the_results": {"notes": ["The free electrons' plasma energy is 6.03 eV (6.8 across c and 4.1 along c). The plasmon is given for light polarised across c, where the crystal conducts best. With the transitions between bands, the lowest plasmon lies at 2.81 eV, where that polarisation's ε₁ rises through zero and ε₂, with the free electrons' part, is 2.8. With such a loss a zero counts only if its width is under a fifth of its energy, and this one's width is 0.38 eV. By axis, the lowest plasmons are: 2.81 eV across c and none under 8 eV (a zero at 1.04 eV is too damped) along c.", "Up to 8 eV, the mean ε₂ of the transitions between bands has a local peak of 7.6 at 3.4 eV. For light polarised across c, the ε₂ of the transitions between bands is already over 1 at 0.3 eV, the lowest energy that is looked at, so no onset is given. It is over 1 at the plasmon, so no clear window, in which it would stay under 1, opens there.", "At 633 nm, by axis, ε is −15 + 4.0i across c and −2.1 + 26i along c. Depending on the polarisation, it reflects 88% across c and 59% along c, a contrast of 29 points.", "Between 0.5 and 5 eV, a small sphere of it in water absorbs with its most prominent peak at 2.58 eV, where its cross-section for each volume is 90 μm² per μm³ and ε is −3.4 + 2.2i for the polarisation that absorbs most. The sphere's plasmon needs ε₁ near −3.5 and a small ε₂.", "From 4.08 eV to 5.90 eV, ε₁ is negative for one polarisation and positive for another, and that is the widest of several such stretches. But to count as hyperbolic it has to be larger in size than ε₂ in both, and no such range is 0.05 eV wide. Within that stretch it comes nearest at 4.55 eV, where ε is −1.4 + 5.4i across c and 1.0 + 3.9i along c."]}, "run_times": {"this_property": ["r²SCAN single point with independent-particle optics (6 atoms, 700 k-points, 91 bands, k·p interpolation between the k-points): 59 s on 4 vCPUs (AMD EPYC)."]}}